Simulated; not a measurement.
{"formula": "Sc2FeRh5B2", "space_group": "P4/mbm", "property": "orbital make-up of the electronic states", "method": {"name": "r²SCAN, with Löwdin's projections of the states", "program": "our DFT code", "known_error": "In our tests on 61 crystals, our DFT code and VASP agreed within 0.05 eV on a centre and 1 point on a share nine times in ten, but another choice of orbitals often changes a share by 10 to 60% of itself, and typically moves a centre by 0.1 eV, or by 0.3 for an early metal's d and 0.7 for a metal's p."}, "notes": ["Our DFT code projects the states on free atoms' orbitals, made orthogonal by Löwdin's method, and our own script averages over energy, so counts and shares are approximate.", "A shell's centre is the mean energy of the middle 80% of its filled states, over all its element's atoms, and its marks are the means around their 10% and 90% points. Its count includes its share of the bonds, so a formally empty shell has one too.", "Energies are from the Fermi level, and states are counted down to −12 eV, or −17 for Sc 3d and B 2p. A shell may have gaps between its marks, so its centre is a mean and needn't be a level. Weight in a distant band can pull a mark far out, and the centre too.", "Densities of states are of both spins, and are converged to about 5%, except beside narrow peaks and in dips. Those at the Fermi level are averaged over about 0.1 eV, so beside a steep edge they take in its tail.", "The rest of the states lies in shells that aren't named, such as most elements' outer s, or in no orbital, as between the atoms. Most metals' empty p shells aren't projected on, so their neighbours' counts and shares take in part of that weight.", "The d shell of Sc is wide enough to take in part of the neighbours' states, so its weight in the filled states and at the Fermi level can be too high.", "The remaining notes are on the crystal's structure and ground state.", "r²SCAN can give a metal moments that are too large, or that the real one lacks, and can choose the wrong order."], "values": {"filled_shells": {"Sc 3d": {"electrons_per_atom": 1.7, "centre_eV": -2.95, "lower_mark_eV": -5.9, "upper_mark_eV": -0.7}, "Fe 3d": {"electrons_per_atom": 6.3, "centre_eV": -4.05, "lower_mark_eV": -5.6, "upper_mark_eV": -1.6}, "Rh 4d": {"electrons_per_atom": 8.3, "centre_eV": -3.34, "lower_mark_eV": -5.7, "upper_mark_eV": -1.5}, "B 2p": {"electrons_per_atom": 2.5, "centre_eV": -4.55, "lower_mark_eV": -6.5, "upper_mark_eV": -1.3}}, "states_at_the_fermi_level_per_eV_per_atom": 0.27, "mean_states_per_eV_per_atom_in_ranges_from_the_fermi_level": {"−1.5 to 0 eV": 0.43, "−0.3 to 0 eV": 0.26, "0 to 0.3 eV": 0.33, "0 to 1.5 eV": 0.71}, "shares_at_the_fermi_level_percent": {"Rh 4d": 38, "Fe 3d": 19, "Sc 3d": 17, "B 2p": 10, "the rest": 15}, "states_at_the_fermi_level_per_eV_per_atom_of_its_element": {"Sc 3d": 0.24, "Fe 3d": 0.53, "Rh 4d": 0.21, "B 2p": 0.14}}, "structure": {"cell": {"a": 9.262, "c": 3.053}, "sites": [["Sc", "4g", 0.1749, 0.6749, 0], ["Fe", "2a", 0, 0, 0], ["Rh", "2c", 0, 0.5, 0.5], ["Rh", "8j", 0.0706, 0.2156, 0.5], ["B", "4g", 0.3756, 0.8756, 0]], "relaxed_in": "r²SCAN", "starting_structure": "a measured one from the Crystallography Open Database"}, "ground_state": {"method": "r²SCAN", "program": "our DFT code", "energy_above_hull_meV_per_atom": 0, "magnetic_order": "ferromagnetic"}, "notes_on_the_results": {"notes": ["Within 1.5 eV of the Fermi level the density of states, per eV and atom and averaged over about 0.1 eV, is highest (1.03) at +1.25 eV. Within 1.5 eV of the Fermi level it is lowest (0.24) at −0.10 eV."]}, "run_times": {"this_property": ["Our DFT code, r²SCAN single point with density of states (20 atoms, 192 k-points, 1,029-point k-mesh for the density of states, spin-polarised): 74 s on 16 vCPUs (AMD EPYC)."]}}